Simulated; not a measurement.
{"formula": "BaNb2F12", "space_group": "P1", "property": "refractive index and optical absorption", "method": {"name": "r²SCAN by independent particles, moved to HSE06's gap, without excitons, local fields, phonons or spin–orbit coupling", "program": "dft", "known_error": "In our tests on 54 crystals with direct gaps over 1.2 eV, it missed the refractive index measured below the gap by 3% on average, while Abbe numbers were about a quarter too high, and absorption near the edge was often only half the measured."}, "notes": ["The onsets share the error of HSE06's gap. We have no test on such crystals, and in our tests on other compounds of early transition metals HSE06 was usually wider than the measured gap, mostly an edge of absorption, by 0.4 to 1.0 eV.", "The remaining notes are on the crystal's structure and ground state.", "The gap of a halide in r²SCAN is typically 25 to 35% too narrow, by our tests."], "caution": "The crystal's structure or ground state is in some doubt; see the notes after the results.", "values": {"refractive_index_at_long_wavelengths": 1.53, "electronic_permittivity": 2.33, "refractive_index_at_589_nm": 1.54, "refractive_index_at_589_nm_by_polarisation": {"at 20° from c": 1.52, "at 32° from b": 1.54, "nearly perpendicular to the bc plane": 1.56}, "birefringence_at_long_wavelengths": 0.04, "birefringence_at_589_nm": 0.042, "abbe_number": 57, "onset_of_direct_absorption_at_1_per_μm_eV": 7.04, "onset_above_band_gap_eV": 0.1, "onset_of_direct_absorption_at_10_per_μm_eV": 7.54, "direct_absorption_at_589_nm_per_μm": 0, "efficiency_of_an_ideal_solar_cell_0.5_μm_thick_by_direct_absorption_percent": 0.0}, "structure": {"cell": {"a": 5.683, "b": 5.68, "c": 8.769, "alpha": 79.09, "beta": 85.63, "gamma": 62.79}, "sites": [["Ba", "1a", 0, 0, 0], ["Nb", "1a", 0.3573, 0.2681, 0.2209], ["Nb", "1a", 0.3333, 0.4605, 0.6364], ["F", "1a", 0.0032, 0.7093, 0.5547], ["F", "1a", 0.124, 0.1261, 0.2978], ["F", "1a", 0.2249, 0.6231, 0.261], ["F", "1a", 0.6496, 0.1953, 0.751], ["F", "1a", 0.4478, 1.0128, 0.0743], ["F", "1a", 0.279, 0.6889, 0.7812], ["F", "1a", 0.3731, 0.2385, 0.4745], ["F", "1a", 0.547, 0.4095, 0.0618], ["F", "1a", 0.5361, 0.5908, 0.5058], ["F", "1a", 0.7065, 0.0223, 0.2833], ["F", "1a", 1.1684, 0.2578, 0.7583], ["F", "1a", 1.0705, 0.4709, 0.0599]], "relaxed_in": "r²SCAN", "starting_structure": "a calculated one from the Open Quantum Materials Database"}, "ground_state": {"method": "r²SCAN", "program": "dft", "energy_above_hull_meV_per_atom": 26, "magnetic_order": "none"}, "notes_on_the_results": {"notes": ["Every transition is moved up by 1.48 eV, which makes the least direct gap 6.93 eV, as in HSE06. That is also its band gap.", "The transition across r²SCAN's least direct gap, at Γ, is weak: its Kane energy 2|p|²/m is 0.01 eV, as a mean over polarisations. The first transition at that point whose mean Kane energy is 1 eV or more lies 1.32 eV higher.", "Some polarisation reaches 1 per μm at 6.97 eV, and at 7.10 eV all of them do, a spread of 0.13 eV. The first polarisation lies at 54° from c and the last at 52° from b, 50° apart.", "Up to 14 eV, the mean ε₂, smoothed by 0.1 eV, has peaks of 3.6 at 8.4 eV, 1.1 at 10.3 eV and 3.8 at 12.7 eV.", "The remaining notes are on the crystal's structure and ground state.", "The crystal's relaxation moved far from the starting structure."]}, "run_times": {"this_property": ["HSE06 single point with band energies (15 atoms, 24 k-points, bands at 4 k-points): 20 s on 16 vCPUs (AMD EPYC).", "r²SCAN single point with independent-particle optics (15 atoms, 75 k-points, 126 bands, k·p interpolation between the k-points): 50 s on 4 vCPUs (AMD EPYC).", "r²SCAN single point with independent-particle optics (15 atoms, 75 k-points, 1 k-point for the optics, 46 empty bands): 25 s on 4 vCPUs (AMD EPYC).", "Together these used 10 vCPU-minutes."]}}